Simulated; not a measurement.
{"formula": "YAgMgF6", "space_group": "P4_2nm", "property": "point defect", "of": {"defect": "Ca on Y's site"}, "method": {"name": "r²SCAN supercell at one k-point, searched from several starting structures in PBEsol, corrected for its size, and set against HSE06's band edges", "program": "VASP 6.6.1, with our DFT code for the band edges and the permittivity, and pydefect 0.10.1 for the correction", "known_error": "Twenty-four acceptors' levels were 0.26 eV from measured ones on average, and mostly too deep; formation energies were 0.5 eV off for Schottky and Frenkel pairs, nearly all in halides, and a like calculation of neutral oxygen vacancies was 0.8 eV off."}, "notes": ["Charges from +1 to −1 were calculated, in a supercell of 72 atoms whose images lie 10.2 Å apart. There, at one mean-value k-point, away from Γ, VASP relaxed nine defect structures with PBEsol, and then, with r²SCAN, the best at each charge that the defect held. A relaxation stops, often at its first step in the second functional, once it is predicted to gain under 4 meV more in the first or 8 meV in the second, and that gain is counted. One that runs out of steps may have up to 50 meV left. The size correction (after Kumagai and Oba) uses a static permittivity of 6.0 to 7.1 by axis.", "Only the nearest neighbours are listed, so longer bonds may be left out.", "The remaining notes are on the crystal's structure and ground state.", "r²SCAN puts Cu's and Ag's filled d levels too high, so such a compound's gap is typically 1 to 2 eV too narrow, and can close."], "caution": "Some of these results are doubtful; see the notes after them.", "values": {"stable_charges": null, "transition_levels": null, "formation_energy_with_fermi_level_at_valence_band_top_eV": null, "formation_energy_with_fermi_level_in_mid_gap_eV": null}, "structure": {"cell": {"a": 5.111, "c": 10.054}, "sites": [["Ag", "2a", 0, 0, 0], ["Y", "2a", 0, 0, 0.3283], ["Mg", "2a", 0, 0, 0.6669], ["F", "4c", 0.1736, 0.1736, 0.5092], ["F", "4c", 0.2011, 0.2011, 0.8031], ["F", "4c", 0.2267, 0.2267, 0.1856]], "relaxed_in": "r²SCAN", "starting_structure": "a calculated one from the Alexandria database"}, "ground_state": {"method": "r²SCAN", "program": "our DFT code", "energy_above_hull_meV_per_atom": 92, "magnetic_order": "none"}, "notes_on_the_results": {"notes": ["The band edges are HSE06's, by our DFT code, 4.9 eV apart. Aligned by the mean electrostatic potential, HSE06's valence-band top lies 1.09 eV below r²SCAN's, and its conduction-band bottom 0.52 eV above r²SCAN's, whose gap is 3.31 eV with the supercell's settings. Unless it is said below, a deep level stays put while those edges move, so its depth changes by that edge's shift.", "The defect's levels aren't settled, since at a charge of +1 a run didn't finish or didn't settle.", "The study goes on without counting those runs of the defect, so none of the numbers below is settled. As the Fermi level rises through the gap, the defect's charge goes from 0 to −1. (0/−1) lies 2.43 eV above the valence-band top and 2.50 eV below the conduction-band bottom: its hole traps itself on a single Ag (one with 6 F neighbours). That comes from the closed shell's own orbital, counted from the band edge, which avoids the self-interaction that spreads such a carrier. This level moves with that edge, so HSE06's shift is no part of its depth. A missing state could only deepen the acceptor level.", "At a charge of −1, it has 6 F at 2.24 to 2.29 Å, where Y had 6 F at 2.17 to 2.21 Å. At a charge of 0 the defect has the trapped hole. 82% of its orbital is on one Ag. The Ag's 6 bonds to F, of 2.38 to 2.53 Å, shorten by between 0.01 and 0.32 Å.", "Formation energy, not settled: −1.11 eV with the Fermi level in mid-gap (−1.08 eV at the valence-band top and −3.58 eV at the conduction-band bottom), under the conditions of growth that favour the defect most, with chemical potentials, counted from the elements at 0 K, of −9.38 eV for Ca and −12.91 eV for Y, in equilibrium with solid YAgF₄ (structure by analogy) and solid CaAgF₄ (structure by analogy). Where the energy is below zero, the defect would form until it had moved the Fermi level. These energies put the crystal 92 meV per atom above its competing phases of other formulas, so it is taken as level with them, which narrows the chemical potentials' range or fixes them.", "At a charge of 0 the defect can capture an electron from the conduction-band bottom, which frees 2.50 eV. Its luminescence isn't settled, since its levels aren't, so these numbers are only for information. The atoms then move, by 3.3 amu^½ Å in mass-weighted distance, and give 1.66 eV to phonons, so the emission peaks at 0.84 eV. Of that relaxation, 0.48 eV is the correction for the cell's size, mostly for the ions' polarisation beyond it. The motion and its forces are only those within the cell. By the forces that set off that motion, the phonons' mean energy is 52 meV, and so the Huang–Rhys factor is 32. That makes the band 0.69 eV wide at half its height in the cold, and 0.79 eV at 300 K. The two states' parabolas cross 0.11 eV up, which is the classical barrier to capture without light. Any error in HSE06's gap passes into these energies.", "At a charge of +1 at least one starting structure didn't settle, or rearranged the whole cell, and is left out.", "These further numbers aren't settled. A state at a charge of +1 isn't counted, since this method can't put a further, loosely held hole on the same footing as the trapped first one. If it is counted, then by r²SCAN's own states, at +1, 0 and −1, without the trapped one, (+1/0) lies 0.78 eV above the valence-band top."]}, "run_times": {"this_property": ["Our DFT code, r²SCAN single point (18 atoms, 75 k-points): 9 s on 4 vCPUs (Intel Xeon).", "Our DFT code, HSE06 single point with band energies (18 atoms, 18 k-points, bands at 1 k-point): 32 s on 16 vCPUs (AMD EPYC).", "Our DFT code, r²SCAN single point with band energies (18 atoms, 64 k-points, bands at 4 k-points): 12 s on 4 vCPUs (Intel Xeon).", "Our DFT code, r²SCAN DFPT Γ-point phonons, permittivity and Born charges with their ground state (18 atoms, 75 k-points, further k-points of its own for the field's response): 54 s on 16 vCPUs (AMD EPYC).", "pydefect, finite-size charge corrections, 16 runs: 2 to 3 s each on 4 vCPUs, summing to 40 s.", "Its runs, timed or not, include those on the perfect crystal, and any on an element, but not those behind its hull of competing phases."]}}